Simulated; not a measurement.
{"formula": "Li4ZnH6", "space_group": "Cc", "property": "Bader charges", "method": {"name": "r²SCAN, with Bader's analysis of the density", "program": "our DFT code", "known_error": "In our tests on over 100 crystals, our DFT code's and VASP's mean charges of an element differed by 0.01 e in the median, and by about 0.3 e at most, in perchlorates, where our DFT code's match a calculation with all the electrons."}, "notes": ["Sites are numbered by element in the order of the structure's list, and are given only where an element's atoms differ by 0.05 e or more.", "A Bader charge is not an oxidation state: in a salt it's usually smaller, and in an alloy it also counts how the atoms share the space.", "Our own script averages the atoms' charges, and gives any maximum of the density on a bond between two like atoms of a non-metal or metalloid to those atoms.", "The remaining notes are on the crystal's structure and ground state.", "The gap in r²SCAN is typically 20 to 30% too narrow, by our tests."], "values": {"mean_charges_e": {"Li": 0.88, "Zn": 0.53, "H": -0.68}, "charges_of_unlike_sites_e": {"H1": -0.6, "H2": -0.59, "H3": -0.58, "H4": -0.87, "H5": -0.58, "H6": -0.85}, "mean_basin_volumes_Å3": {"Li": 3.8, "Zn": 15.9, "H": 13.3}}, "structure": {"cell": {"a": 9.389, "b": 5.344, "c": 9.477, "beta": 111.46}, "sites": [["Li", "4a", 0, 0.0879, 0], ["Li", "4a", 0.1371, 0.296, 0.3488], ["Li", "4a", 0.318, 0.3775, 0.685], ["Li", "4a", 0.3512, 0.1041, 0.9899], ["Zn", "4a", 0.0719, 0.2234, 0.7508], ["H", "4a", 0.124, 0.4763, 0.6856], ["H", "4a", 0.1392, 0.2541, 0.9335], ["H", "4a", 0.1474, 0.0215, 0.2049], ["H", "4a", 0.3266, 0.2428, 0.5055], ["H", "4a", 0.3881, 0.29, 0.175], ["H", "4a", 0.4525, 0.288, 0.8812]], "relaxed_in": "r²SCAN", "starting_structure": "a calculated one from the Alexandria database"}, "ground_state": {"method": "r²SCAN", "program": "our DFT code", "energy_above_hull_meV_per_atom": 29, "magnetic_order": "none"}, "run_times": {"this_property": ["Our DFT code, r²SCAN single point with Bader charges (22 atoms, 192 k-points): 12 s on 16 vCPUs (Intel Xeon)."]}}